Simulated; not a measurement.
{"formula": "Na4BiSc3S8", "space_group": "R-3m", "property": "relaxed structure and formation energy", "method": {"name": "r²SCAN", "program": "dft", "known_error": "On compounds other than oxides and halides in our tests, it missed measured formation enthalpies by 0.06 eV per atom and volumes by 1.6% on average. Its competing phases and elements may have used any of our builds. Put on one zero, their energies agreed within 0.13 meV per atom in nine of ten, but about one magnetic run in fifty ended in another state."}, "notes": ["A learned potential took the relaxation's first steps, and DFT finished it. No distortion of lower symmetry was looked for, except any that an order of spins or orbitals brings, so the crystal may be unstable against one.", "The values with spin–orbit coupling rest on a further run, with no atom moved. All the others leave it out. In our tests on four compounds of Pb, formation energies lay 0.12 eV per atom below measured enthalpies on average without the coupling, and 0.03 below with it.", "The hull is built from a list of measured and predicted phases of these elements, in the same method. Most of those were relaxed by a learned potential and then loosely by DFT, which in a few left the potential's cell as it was.", "In our tests the cohesive energies of 22 transition metals missed by 0.4 eV per atom on average, and a compound carries its elements' errors in proportion.", "Without spin–orbit coupling, which lowers free atoms of Tl, Pb, Bi and Po, the cohesive energy is too high.", "A label such as Na1 counts that element's sites, in the structure's order.", "Our list of phases has no other structure of this formula, so none was compared."], "caution": "Some of these results are doubtful; see the notes after them.", "values": {"formation_energy_eV_per_atom": -1.717, "energy_above_hull_meV_per_atom": 17, "cohesive_energy_eV_per_atom": 4.36, "band_gap_eV": 2.01, "density_g_per_cm3": 3.4, "volume_Å3_per_atom": 21.1, "magnetic_order": "none", "formation_energy_with_spin_orbit_eV_per_atom": -1.693, "band_gap_with_spin_orbit_eV": 1.98, "dimensions_of_bonding": 3, "is_polar": false, "nearest_neighbours_Å": {"Sc–S": 2.62, "Bi–S": 2.76, "Na–S": 2.79}, "neighbours": {"Na1": "6 S at 2.79 Å [NaS₆ octahedron, angles 82 to 98°]", "Na2": "6 S (2 at 2.90 and 4 at 2.92 Å) [NaS₆ octahedron, angles 83 to 97°]", "Bi": "6 S at 2.76 Å [BiS₆ octahedron, angles 86 to 94°]", "Sc": "6 S (4 at 2.62 and 2 at 2.64 Å) [ScS₆ octahedron, angles 86 to 94°]", "S1": "3 Sc at 2.64 Å and 3 Na at 2.90 Å", "S2": "2 Sc at 2.62 Å, 1 Bi at 2.76 Å and 3 Na (1 at 2.79 and 2 at 2.92 Å)"}, "shortest_distances_of_other_pairs_Å": {"Na–Na": 3.85, "Bi–Sc": 3.85, "Sc–Sc": 3.85, "Na–Bi": 3.97, "Na–Sc": 3.97}, "lowest_mixture_of_other_formulas": [{"formula": "NaScS2", "space_group": "R-3m", "share_of_atoms": 0.75, "formation_energy_eV_per_atom": -2.018, "structure_is_from": "the Materials Project"}, {"formula": "NaBiS2", "space_group": "R-3m", "share_of_atoms": 0.25, "formation_energy_eV_per_atom": -0.878, "structure_is_from": "the Materials Project"}], "energy_above_that_mixture_meV_per_atom": 17}, "structure": {"cell": {"a": 7.694, "c": 19.759}, "sites": [["Na", "3a", 0, 0, 0], ["Na", "9e", 0.5, 0, 0], ["Bi", "3b", 0, 0, 0.5], ["Sc", "9d", 0.5, 0, 0.5], ["S", "6c", 0, 0, 0.2386], ["S", "18h", 0.1581, 0.8419, 0.0924]], "relaxed_in": "r²SCAN", "before_relaxation": {"source": "a calculated one from the Alexandria database", "space_group": "R-3m", "cell": {"a": 7.725, "c": 19.942}, "sites": [["Na", "3a", 0, 0, 0], ["Na", "9e", 0.5, 0, 0], ["Bi", "3b", 0, 0, 0.5], ["Sc", "9d", 0.5, 0, 0.5], ["S", "6c", 0, 0, 0.238], ["S", "18h", 0.1579, 0.8421, 0.0928]]}}, "notes_on_the_results": {"notes": ["Through its 6 S, Na1 shares edges with 6 Na and 6 Sc, and corners with 6 Bi. Through its 6 S, Na2 shares edges with 6 Na, 2 Bi and 4 Sc, and corners with 6 Sc. Through its 6 S, Bi shares edges with 6 Na and 6 Sc, and corners with 6 Na. Through its 6 S, Sc shares edges with 6 Na, 2 Bi and 4 Sc, and corners with 6 Na.", "The formation energy is relative to bcc Na, rhombohedral Bi, hcp Sc (ferromagnetic in r²SCAN, unlike the real metal; the moments lower that metal by about 40 meV per Sc atom) and orthorhombic S₈.", "No moments survive from a start with parallel spins.", "Whether the band gap is direct is left open, since the calculated cell is nearly 4 copies of a smaller one, whose bands it folds together.", "Spin–orbit coupling narrows the gap in r²SCAN little, if at all. In our tests on such compounds of Pb, Bi or Po, that gap was typically 20 to 30% narrower than HSE06's, which may itself be too wide."]}, "run_times": {"relaxation_and_ground_state": ["The learned potential PET-MAD, first guess at the structure, which DFT may not use (16 atoms): 11 s on 4 vCPUs (AMD EPYC).", "r²SCAN single point, 3 runs (16 atoms): from 8 s (25 k-points) to 15 s (5×5×5 k-mesh) on 4 vCPUs (Intel Xeon), summing to 33 s.", "r²SCAN relaxation (16 atoms, 3×3×3 k-mesh, 4 steps): 9 s on 4 vCPUs (Intel Xeon).", "r²SCAN single point with band energies (16 atoms, 3×3×3 k-mesh, bands at 40 k-points): 9 s on 16 vCPUs (Intel Xeon).", "r²SCAN single point with band energies, 2 runs (16 atoms, 3×3×3 k-mesh): 10 s (bands at 28 k-points) and 19 s (bands at 15 k-points) on 4 vCPUs (Intel Xeon).", "r²SCAN+SOC single point with band energies (16 atoms, 25 k-points, bands at 11 k-points): 14 s on 16 vCPUs (Intel Xeon).", "Together these used 12 vCPU-minutes."]}}